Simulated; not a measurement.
{"formula": "Sc4Pt2AgAu", "space_group": "R-3m", "property": "plasma frequency and Fermi velocity", "method": {"name": "r²SCAN", "program": "The DFT code and BoltzTraP2 26.3.1", "known_error": "In our tests on 28 metals, its plasma frequencies missed the measured ones by 13% in the median and were mostly too high, most of all in the magnets Fe and FeSn, at 1.7 and 2.6 times the measured."}, "notes": ["BoltzTraP2 interpolated the bands from 2891 irreducible k-points. The sums over the Fermi surface are at 300 K, without spin–orbit coupling. The plasma frequency is Drude's, unscreened. All electrons are taken to have one mean free path λ, which isn't calculated. Correlations that make electrons heavier are left out."], "values": {"plasma_frequency_eV": 4.83, "rms_fermi_velocity_1e5_m_per_s": 5.08, "resistivity_times_mean_free_path_1e-16_ohm_m2": 11.3, "lowest_plasma_frequency_eV": 4.58, "highest_plasma_frequency_eV": 4.95, "resistivity_times_mean_free_path_along_best_axis_1e-16_ohm_m2": 10.8, "resistivity_times_mean_free_path_along_worst_axis_1e-16_ohm_m2": 12.4}, "structure": {"cell": {"a": 4.71, "c": 23.181}, "sites": [["Sc", "6c", 0, 0, 0.1258], ["Sc", "6c", 0, 0, 0.376], ["Pt", "6c", 0, 0, 0.2537], ["Ag", "3a", 0, 0, 0], ["Au", "3b", 0, 0, 0.5]], "relaxed_in": "r²SCAN", "starting_structure": "a calculated one from the Alexandria database"}, "ground_state": {"method": "r²SCAN", "program": "dft", "energy_above_hull_meV_per_atom": 12, "magnetic_order": "none"}, "notes_on_the_results": {"notes": ["The plasma frequency is 4.95 eV in the ab plane and 4.58 along c, with a root mean square of 4.83. On their own k-mesh, these sums have 0.64 states per eV and atom at the Fermi level.", "The resistivity times λ is 10.8 × 10⁻¹⁶ Ω m² in the ab plane and 12.4 along c, with a harmonic mean of 11.3."]}, "run_times": {"this_property": ["r²SCAN single point with band energies, 2 runs (8 atoms, 338 k-points): 13 s (bands at 58 k-points) and 33 s (bands at 144 k-points) on 4 vCPUs.", "r²SCAN single point with band energies, 8 runs (8 atoms, 338 k-points): from 13 s (bands at 320 k-points) to 30 s (bands at 1,445 k-points) on 16 vCPUs (AMD EPYC), summing to 2.6 min.", "BoltzTraP2, band interpolation and Boltzmann transport, 5 runs (8 atoms, 6 bands): from 5 s (144 irreducible k-points) to 81 s (2,891 irreducible k-points) on 4 vCPUs (AMD EPYC), summing to 1.9 min.", "Together these used 53 vCPU-minutes."]}}